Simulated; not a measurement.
{"formula": "Cs2NaHoI6", "space_group": "I4/m", "property": "relaxed structure and formation energy", "method": {"name": "r²SCAN+rVV10", "program": "our DFT code"}, "notes": ["A learned potential took the relaxation's first steps, and DFT finished it. No distortion of lower symmetry was looked for, except any that an order of spins or orbitals brings, so the crystal may be unstable against one.", "The values with spin–orbit coupling rest on a further run, with no atom moved. All the others leave it out. In our tests on six compounds, our DFT code and VASP differed by 0.01 eV per atom on average in the coupling's effect on the formation energy.", "The hull is built from a list of measured and predicted phases of these elements, in the same method. Most of those were relaxed by a learned potential and then loosely by DFT, which in a few left the potential's cell as it was.", "A label such as I1 counts that element's sites, in the structure's order.", "Ho is calculated as trivalent, with its 4f electrons held in the core, so their moment and levels are left out. Its PAW file is pslibrary's, regenerated with an added f projector that was set by agreement with VASP.", "Holding 4f in the core leaves false steps in formation energy from one lanthanide to the next. The energy above the hull mostly cancels these steps. A frozen 4f shell overstates the lanthanides' contraction. In our r²SCAN tests against measured cells, insulators' volumes were typically 2% too large with Pr or Nd and 1 to 2% too small with Dy to Tm, against 0.5% too large with Y, La or Lu.", "The gap in r²SCAN+rVV10 is usually too narrow, but the 4f levels that are left out, above all Pr's and Tb's, can really lie inside a wide gap, and make the real one narrower still.", "With spin–orbit coupling a gap in r²SCAN+rVV10 is usually too narrow, so it needn't be nearer the real one than the gap without.", "Its values with spin–orbit coupling are our DFT code's without it, plus the changes that VASP finds in r²SCAN, since our DFT code can't add it with our PAW files that hold 4f electrons in the core."], "values": {"formation_energy_eV_per_atom": -1.687, "energy_above_hull_meV_per_atom": 3, "band_gap_eV": 3.84, "gap_is_direct": true, "least_direct_gap_eV": 3.84, "density_g_per_cm3": 4.62, "volume_Å3_per_atom": 43.63, "magnetic_order_without_4f_moments": "none", "formation_energy_with_spin_orbit_eV_per_atom": -1.668, "band_gap_with_spin_orbit_eV": 3.54, "least_direct_gap_with_spin_orbit_eV": 3.54, "dimensions_of_bonding": 3, "is_polar": false, "nearest_neighbours_Å": {"Ho–I": 2.98, "Na–I": 3.08, "Cs–I": 3.89}, "neighbours": {"Cs": "8 I (4 at 3.89 and 4 at 4.20 Å) [4 more I at 4.74 Å]", "Na": "6 I (4 at 3.08 and 2 at 3.19 Å) [NaI₆ octahedron]", "Ho": "6 I (4 at 2.98 and 2 at 3.01 Å) [HoI₆ octahedron]", "I1": "1 Ho at 3.01 Å, 1 Na at 3.19 Å and 4 Cs at 4.20 Å", "I2": "1 Ho at 2.98 Å, 1 Na at 3.08 Å and 2 Cs at 3.89 Å"}, "lowest_mixture_of_other_formulas": [{"formula": "Cs3Ho2I9", "space_group": "P6_3/mmc", "share_of_atoms": 0.467, "formation_energy_eV_per_atom": -1.726, "structure_is_by_analogy": true}, {"formula": "Cs3HoI6", "space_group": "P4_2/m", "share_of_atoms": 0.333, "formation_energy_eV_per_atom": -1.769, "structure_is_by_analogy": true}, {"formula": "NaI", "space_group": "Fm-3m", "share_of_atoms": 0.2, "formation_energy_eV_per_atom": -1.472, "structure_is_from": "the Materials Project"}], "energy_above_that_mixture_meV_per_atom": 3}, "structure": {"cell": {"a": 8.392, "c": 12.391}, "sites": [["Cs", "4d", 0, 0.5, 0.25], ["Na", "2a", 0, 0, 0], ["Ho", "2b", 0, 0, 0.5], ["I", "4e", 0, 0, 0.2571], ["I", "8h", 0.2019, 0.3063, 0]], "relaxed_in": "r²SCAN+rVV10", "before_relaxation": {"source": "a calculated one, made by putting other elements into a structure from the Materials Project or the Crystallography Open Database and relaxing it with the learned potential PET-OMat", "space_group": "I4/m", "cell": {"a": 8.679, "c": 12.545}, "sites": [["Cs", "4d", 0, 0.5, 0.25], ["Na", "2a", 0, 0, 0], ["Ho", "2b", 0, 0, 0.5], ["I", "4e", 0, 0, 0.2589], ["I", "8h", 0.2099, 0.3056, 0]]}}, "notes_on_the_results": {"notes": ["Through its 6 I, Na shares corners with 6 Ho. Through its 6 I, Ho shares corners with 6 Na. That count leaves out Cs.", "The formation energy is relative to bcc Cs, bcc Na, hcp Ho (taken without spin, though weak 5d moments would lower that metal by about 20 meV per atom in r²SCAN with 4f frozen) and solid I₂.", "Another structure of this formula, one built by analogy with a form of Cs₂NaYI₆, in space group Fm-3m, lies 7 meV per atom above the crystal.", "No moments survive from a start with parallel spins.", "The band gap is direct, at a point near k = (0.2, 0.2, 0). The valence bands are as high at the zone-boundary point k = (0.5, 0.5, 0), to within 0.01 eV. The conduction bands are as low at Γ, to within 0.01 eV. Here k is in the reciprocal axes of the conventional cell.", "In VASP's r²SCAN, the gap with spin–orbit coupling is 3.58 eV, against 3.88 eV without it. Its band edges weren't searched for again with spin–orbit coupling, so its gap with that may be too wide."], "on_the_method": {"known_error": "On compounds with a large volume per atom in our tests, it missed measured formation enthalpies by 0.06 eV per atom and volumes by 1.7% on average. Its competing phases and elements may have used any of our builds. Put on one zero, their energies agreed within 0.13 meV per atom in nine of ten, but about one magnetic run in fifty ended in another state."}}, "run_times": {"relaxation_and_ground_state": ["Our DFT code, r²SCAN+rVV10 single point (10 atoms, 3×3×3 k-mesh, spin-polarised): 27 s on 4 vCPUs (Intel Xeon).", "Our DFT code, r²SCAN+rVV10 relaxation (10 atoms, 3×3×3 k-mesh, 5 steps): 33 s on 4 vCPUs (Intel Xeon).", "Our DFT code, r²SCAN+rVV10 relaxation (10 atoms, 5×5×5 k-mesh, 2 steps): 10 s on 16 vCPUs (Intel Xeon).", "Our DFT code, r²SCAN+rVV10 single point with band energies (10 atoms, 3×3×3 k-mesh, bands at 44 k-points): 8 s on 16 vCPUs (Intel Xeon).", "Our DFT code, r²SCAN+rVV10 single point with band energies (10 atoms, 3×3×3 k-mesh, bands at 23 k-points): 18 s on 4 vCPUs (Intel Xeon)."]}}